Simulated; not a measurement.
{"formula": "Ca2ZnSbAs", "space_group": "P2_1/m", "property": "band gap under pressure", "method": {"name": "r²SCAN+rVV10, from cells of slightly less and more volume with the shape and atoms relaxed, at 0 K", "program": "dft", "known_error": "In our tests of r²SCAN on nine mostly stiff crystals without moments, the gap's dE/d ln V was on average 1.0 eV from the measured one and its dE/dP 7 meV per GPa, though a soft crystal's error per GPa can be many times that."}, "notes": ["The slopes leave out spin–orbit coupling, which can change them.", "The remaining notes are on the crystal's structure and ground state.", "Without spin–orbit coupling, a narrow gap in r²SCAN+rVV10 of a compound of Sb, Te, Hg or Tl can be too wide as well as too narrow."], "values": {"gap_slope_with_pressure_meV_per_GPa": -43.6, "gap_slope_with_log_volume_eV": 1.47, "least_direct_gap_slope_with_log_volume_eV": 2.58, "hydrostatic_bulk_modulus_GPa": 33.7}, "structure": {"cell": {"a": 7.446, "b": 4.3, "c": 8.848, "beta": 106.04}, "sites": [["Ca", "2e", 0.1772, 0.25, 0.3967], ["Ca", "2e", 0.2219, 0.25, 0.9696], ["Zn", "2e", 0.504, 0.25, 0.7301], ["Sb", "2e", 0.706, 0.25, 0.3043], ["As", "2e", 0.8295, 0.25, 0.8222]], "relaxed_in": "r²SCAN+rVV10", "starting_structure": "a calculated one from the Alexandria database"}, "ground_state": {"method": "r²SCAN+rVV10", "program": "dft", "energy_above_hull_meV_per_atom": 68, "band_gap_eV": 0.58, "band_gap_with_spin_orbit_eV": 0.55, "magnetic_order": "none"}, "notes_on_the_results": {"notes": ["With 2% less and more volume (steps of 0.02 in ln V), and the shape and atoms relaxed, the pressure changes by +0.68 and −0.67 GPa, which is a bulk modulus of 33.7 GPa. Each 1% of volume changes a by 0.59%, b by 0.11% and c by 0.52%, and the angles too.", "The r²SCAN+rVV10 gap changes by −28 meV when squeezed and by +31 meV when stretched, so dE/d ln V is 1.47 eV and dE/dP is −43.6 meV per GPa.", "The least direct gap changes by −54 meV when squeezed and by +49 meV when stretched, so its dE/d ln V is 2.58 eV and its dE/dP is −76.3 meV per GPa."]}, "run_times": {"this_property": ["r²SCAN+rVV10 relaxation in a fixed cell, 9 runs (10 atoms, 144 k-points): from 14 s (3 steps) to 21 s (4 steps) on 16 vCPUs (AMD EPYC), summing to 2.6 min.", "r²SCAN+rVV10 single point with band energies, 3 runs (10 atoms, 96 k-points): from 9 s (bands at 49 k-points) to 11 s (bands at 63 k-points) on 16 vCPUs (AMD EPYC), summing to 30 s.", "Together these used 50 vCPU-minutes."]}}